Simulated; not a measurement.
{"formula": "La2AuGaAl6", "space_group": "P4mm", "property": "optical response and colour of a metal", "method": {"name": "r²SCAN", "program": "dft", "known_error": "In our tests on 21 metals, its reflectance near 633 nm missed the measured one by 4 percentage points in the median, but by 19 to 28 in copper, TiN and AuAl₂, and in an earlier test by 38 in VN."}, "notes": ["The spectrum is that of independent particles, without local fields or spin–orbit coupling. The free electrons' damping isn't calculated, but taken as 0.1 eV. The transitions between bands are smeared by 0.1 eV, and their lifetimes, which would smooth peaks and dips, are left out.", "A reflectance is a flat surface's at normal incidence, and the colour is that of its mirror reflection in daylight. They and ε are means over polarisations. The film is free-standing and has that mean ε, and the sunlight is AM1.5G. The sphere is far smaller than the wavelength, and a value for a range is a mean over photon energy. The dip is the lowest clear local minimum from 390 to 750 nm, and its place is only rough.", "r²SCAN misplaces the f levels of La, so the transitions from or to them are unreliable.", "The lowest plasmon is taken as the first energy at which ε₁ rises through zero with an ε₂ under 2, or under 5 if that zero is sharp. The strongest peak of energy loss can lie far higher. Over 8 eV ε₁ often grazes zero, so the plasmon can be many eV wide, and another zero could have counted. Its energy hasn't been tested against measurement."], "values": {"unscreened_plasma_energy_of_free_electrons_eV": 2.59, "least_unscreened_plasma_energy_over_polarisations_eV": 2.02, "polarisation_of_plasmon_and_onset": "across c", "lowest_plasmon_eV": 13.47, "interband_onset_eV": null, "reflectance_percent": {"450 nm": 56, "550 nm": 59, "633 nm": 62, "650 nm": 61}, "permittivity_at_633_nm": {"ε1": -4.2, "ε2": 28}, "dip_in_reflectance": {"wavelength_nm": 460, "reflectance_percent": 56}, "interband_ε2": {"0.5 eV": 95, "0.75 eV": 57, "1 eV": 51, "1.25 eV": 39, "1.5 eV": 32, "2 eV": 26, "3 eV": 20, "5 eV": 7.2}, "plasmonic_quality_−ε1/ε2_at_633_nm": 0.15, "colour_CIELAB": {"L*": 81, "a*": 1, "b*": 2, "C*": 3}, "sunlight_absorbed_by_an_opaque_piece_percent": 38, "daylight_through_a_10_nm_film_percent": 18, "width_of_hyperbolic_range_eV": 0.0, "absorption_of_a_small_sphere_in_water_um2_per_um3": {"400 to 700 nm": 12, "700 to 1350 nm": 4.1}, "mean_interband_ε2_from_800_to_2500_nm": 50}, "structure": {"cell": {"a": 4.352, "c": 10.964}, "sites": [["La", "1a", 0, 0, 0], ["La", "1b", 0.5, 0.5, 0.4956], ["Au", "1a", 0, 0, 0.6219], ["Ga", "1b", 0.5, 0.5, 0.1172], ["Al", "1a", 0, 0, 0.3924], ["Al", "1b", 0.5, 0.5, 0.8889], ["Al", "2c", 0.5, 0, 0.2505], ["Al", "2c", 0.5, 0, 0.7477]], "relaxed_in": "r²SCAN", "starting_structure": "a guess, made by putting other elements into another crystal's structure, and relaxing or resizing it with learned potentials"}, "ground_state": {"method": "r²SCAN", "program": "dft", "energy_above_hull_meV_per_atom": 0, "magnetic_order": "none"}, "notes_on_the_results": {"notes": ["The free electrons' plasma energy is 2.59 eV (2.8 across c and 2.0 along c). The plasmon is given for light polarised across c, where the crystal conducts best. With the transitions between bands, the lowest plasmon lies at 13.47 eV, where that polarisation's ε₁ rises through zero and ε₂, with the free electrons' part, is 0.37.", "For light polarised across c, the ε₂ of the transitions between bands is already over 1 at 0.3 eV, the lowest energy that is looked at, so no onset is given. A clear window, in which it stays under 1 just above the plasmon, is looked for only where the plasmon lies under 5 eV.", "At 633 nm, depending on the polarisation, it reflects 62% across c and 60% along c, a contrast of 2 points.", "The absorption of a small sphere of it in water has no strong, clear peak between 0.5 and 5 eV, but rises to 70 μm² per μm³ by 5 eV. The sphere's plasmon needs ε₁ near −3.5 and a small ε₂.", "From 0.3 eV, the lowest energy that is looked at, to 1.73 eV, ε₁ is negative for one polarisation and positive for another. But to count as hyperbolic it has to be larger in size than ε₂ in both, and no such range is 0.05 eV wide. Within that stretch it comes nearest at 0.53 eV, where ε is −27 + 94i across c and 25 + 88i along c."]}, "run_times": {"this_property": ["r²SCAN single point with independent-particle optics (10 atoms, 294 k-points, 84 empty bands): 22 min on 4 vCPUs (AMD EPYC)."]}}